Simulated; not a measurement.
{"series": "Atoms on a site of W, beside N on a site of Se, in monolayer WSe₂", "what_changes": "what is put in", "about": "These values are gathered from the members' own records, and the series may have further members that aren't given here. A pair of members is compared in the methods that have both. The methods disagree on it if two put it in opposite orders, each by more than any stated margin, and it's otherwise too close to tell if one is within that margin. Signs are counted likewise. A percentage is null where the mean size is within the margin. Agreement between methods doesn't show that they're right.", "quantities": [{"quantity": "the neutral defect's formation energy, with every element from its own phase, in eV", "methods_and_checks": ["Plane-wave DFT, of single defects or pairs in free-standing monolayers, in cells of 72 to 252 sites at Γ, with no spin–orbit coupling. Each charge's lowest shape and spin was searched for, and charged cells are corrected to a lone defect. HSE06, r²SCAN+rVV10 and rev-vdW-DF2 are relaxed on their own lattices. The screened hybrid, whose exact exchange follows the sheet's screening, is a single point on HSE06's structure. X_Y is X on a site of Y, v a vacancy, ad an adatom and i an interstitial. The levels missed their lab check, by about 15% of the gap against 12 that were measured on substrates, and ordered those no better than chance. HSE06's type of doping was right in 24 of 26 cases. No formation energy was checked against a measurement."], "members": [{"member": "V_W–N_Se", "note": "Its reservoir is a metal that HSE06 suits poorly.", "HSE06": 1.19, "r²SCAN+rVV10": 0.62, "rev-vdW-DF2": 0.57}, {"member": "Nb_W–N_Se", "HSE06": 0.45, "r²SCAN+rVV10": -0.07, "rev-vdW-DF2": -0.02}, {"member": "Re_W–N_Se", "note": "Its reservoir is a metal that HSE06 suits poorly.", "HSE06": 1.97, "r²SCAN+rVV10": 1.63, "rev-vdW-DF2": 1.5}], "agreement": {"margin": 0.1, "all methods": {"on_each_member's_sign": {"agree": 2, "disagree": 0, "too_close_to_tell": 1}, "on_each_pair's_order": {"agree": 3, "disagree": 0}}, "r²SCAN+rVV10 against HSE06": {"on_each_member's_sign": {"agree": 2, "disagree": 0, "too_close_to_tell": 1}, "on_each_pair's_order": {"agree": 3, "disagree": 0}, "mean_difference": -0.477, "mean_absolute_difference_as_percent_of_the_mean_size": 39.6, "mean_absolute_difference_in_changes_between_members_as_percent_of_their_mean_size": 15.1}, "rev-vdW-DF2 against HSE06": {"on_each_member's_sign": {"agree": 2, "disagree": 0, "too_close_to_tell": 1}, "on_each_pair's_order": {"agree": 3, "disagree": 0}, "mean_difference": -0.52, "mean_absolute_difference_as_percent_of_the_mean_size": 43.2, "mean_absolute_difference_in_changes_between_members_as_percent_of_their_mean_size": 9.9}}}, {"quantity": "the (+1/0) level, in eV above the middle of each method's own gap", "methods_and_checks": ["Plane-wave DFT, of single defects or pairs in free-standing monolayers, in cells of 72 to 252 sites at Γ, with no spin–orbit coupling. Each charge's lowest shape and spin was searched for, and charged cells are corrected to a lone defect. HSE06, r²SCAN+rVV10 and rev-vdW-DF2 are relaxed on their own lattices. The screened hybrid, whose exact exchange follows the sheet's screening, is a single point on HSE06's structure. X_Y is X on a site of Y, v a vacancy, ad an adatom and i an interstitial. The levels missed their lab check, by about 15% of the gap against 12 that were measured on substrates, and ordered those no better than chance. HSE06's type of doping was right in 24 of 26 cases. No formation energy was checked against a measurement."], "members": [{"member": "V_W–N_Se", "note": "HSE06's gap is 2.08 eV. The defect overlaps its images, so this value depends on the cell's size.", "HSE06": -1.21, "screened hybrid": -1.19}, {"member": "Nb_W–N_Se", "note": "No such level was found in or near the gap."}, {"member": "Re_W–N_Se", "note": "HSE06's gap is 2.08 eV.", "HSE06": -1.08, "screened hybrid": -1.05, "r²SCAN+rVV10": -1.0, "rev-vdW-DF2": -1.02}], "agreement": {"margin": 0.1, "all methods": {"on_each_member's_sign": {"agree": 2, "disagree": 0}, "on_each_pair's_order": {"agree": 1, "disagree": 0}}, "screened hybrid against HSE06": {"on_each_member's_sign": {"agree": 2, "disagree": 0}, "on_each_pair's_order": {"agree": 1, "disagree": 0}, "mean_difference": 0.025, "mean_absolute_difference_as_percent_of_the_mean_size": 2.2, "mean_absolute_difference_in_changes_between_members_as_percent_of_their_mean_size": 7.7}}}, {"quantity": "the (0/-1) level, in eV above the middle of each method's own gap", "methods_and_checks": ["Plane-wave DFT, of single defects or pairs in free-standing monolayers, in cells of 72 to 252 sites at Γ, with no spin–orbit coupling. Each charge's lowest shape and spin was searched for, and charged cells are corrected to a lone defect. HSE06, r²SCAN+rVV10 and rev-vdW-DF2 are relaxed on their own lattices. The screened hybrid, whose exact exchange follows the sheet's screening, is a single point on HSE06's structure. X_Y is X on a site of Y, v a vacancy, ad an adatom and i an interstitial. The levels missed their lab check, by about 15% of the gap against 12 that were measured on substrates, and ordered those no better than chance. HSE06's type of doping was right in 24 of 26 cases. No formation energy was checked against a measurement."], "members": [{"member": "V_W–N_Se", "note": "HSE06's gap is 2.08 eV.", "HSE06": -0.19, "screened hybrid": -0.16, "r²SCAN+rVV10": -0.09, "rev-vdW-DF2": -0.06}, {"member": "Nb_W–N_Se", "note": "HSE06's gap is 2.08 eV.", "HSE06": -0.27, "screened hybrid": -0.23, "r²SCAN+rVV10": -0.16, "rev-vdW-DF2": -0.13}, {"member": "Re_W–N_Se", "note": "HSE06's gap is 2.08 eV.", "HSE06": 0.92, "screened hybrid": 0.94, "r²SCAN+rVV10": 0.91, "rev-vdW-DF2": 0.92}], "agreement": {"margin": 0.1, "all methods": {"on_each_member's_sign": {"agree": 2, "disagree": 0, "too_close_to_tell": 1}, "on_each_pair's_order": {"agree": 2, "disagree": 0, "too_close_to_tell": 1}}, "screened hybrid against HSE06": {"on_each_member's_sign": {"agree": 3, "disagree": 0}, "on_each_pair's_order": {"agree": 2, "disagree": 0, "too_close_to_tell": 1}, "mean_difference": 0.03, "mean_absolute_difference_as_percent_of_the_mean_size": 6.5, "mean_absolute_difference_in_changes_between_members_as_percent_of_their_mean_size": 1.7}, "r²SCAN+rVV10 against HSE06": {"on_each_member's_sign": {"agree": 2, "disagree": 0, "too_close_to_tell": 1}, "on_each_pair's_order": {"agree": 2, "disagree": 0, "too_close_to_tell": 1}, "mean_difference": 0.0667, "mean_absolute_difference_as_percent_of_the_mean_size": 15.9, "mean_absolute_difference_in_changes_between_members_as_percent_of_their_mean_size": 10.1}, "rev-vdW-DF2 against HSE06": {"on_each_member's_sign": {"agree": 2, "disagree": 0, "too_close_to_tell": 1}, "on_each_pair's_order": {"agree": 2, "disagree": 0, "too_close_to_tell": 1}, "mean_difference": 0.09, "mean_absolute_difference_as_percent_of_the_mean_size": 19.6, "mean_absolute_difference_in_changes_between_members_as_percent_of_their_mean_size": 11.8}}}]}